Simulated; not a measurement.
{"formula": "YbIn2S4", "space_group": "Cccm", "property": "effective masses", "method": {"name": "r²SCAN without spin–orbit coupling or phonons, as the bare bands' conductivity masses, averaged over each edge's carriers at 300 K", "program": "The DFT code and BoltzTraP2 26.3.1", "known_error": "Our tests don't cover masses that fail their checks, or that are from a gap under 0.1 eV."}, "notes": ["Carrier masses, by BoltzTraP2 on the DFT code's bands in r²SCAN without spin–orbit coupling, whose gap is 0.06 eV. They are averaged over the carriers in all of a band edge's valleys at 300 K, with one relaxation time. Below, k is in the reciprocal axes of the conventional cell. The figures in these notes are only a guide, and aren't given as values.", "Values are capped at 50 mₑ. A heavier mass is only rough, and the interpolation's noise can make it far too light.", "r²SCAN puts ytterbium's filled 4f states too high, so the holes here may be theirs where a real crystal's aren't.", "The remaining notes are on the crystal's structure and ground state.", "r²SCAN binds trivalent Yb too weakly, by about 0.6 eV for each Yb atom beyond its usual error, and divalent YbCl₂ by 0.4, in our tests against measurement.", "r²SCAN puts ytterbium's filled 4f states too high, so the real gap may be much wider than r²SCAN's."], "caution": "Some of these results are doubtful; see the notes after them.", "structure": {"cell": {"a": 6.573, "b": 10.042, "c": 10.129}, "sites": [["Yb", "4a", 0, 0, 0.25], ["In", "8l", 0.0043, 0.2844, 0], ["S", "8k", 0.25, 0.25, 0.1848], ["S", "8l", 0.2092, 0.9322, 0]], "relaxed_in": "r²SCAN", "starting_structure": "a calculated one from the Materials Project"}, "values": {"electron_mass_mₑ": null, "hole_mass_mₑ": null}, "ground_state": {"method": "r²SCAN", "program": "dft", "energy_above_hull_meV_per_atom": 66, "magnetic_order": "none"}, "notes_on_the_results": {"notes": ["Electrons, whose edge lies at Γ: 0.21 mₑ along a, 0.56 along c and 0.73 along b, with a harmonic mean of 0.38. Their density-of-states mass, with all bands and valleys, is 0.42 mₑ. At the edge's own wavevector, the next band lies 1.15 eV higher. Among the states within 0.1 eV of the edge, that vertical distance falls to about 0.85 eV.", "Holes, whose edge lies at a point near k = (0.63, 0, 0): 230 mₑ along b, 260 along c and 330 along a, with a harmonic mean of 270. Their band comes within 0.02 eV of that edge at Γ, where the gap counts as direct. Their density-of-states mass, with all bands and valleys, is 76 mₑ. At the edge's own wavevector, the next band lies 0.03 eV lower. Among the states within 0.1 eV of the edge, that vertical distance falls to zero.", "With a gap under 0.1 eV the masses are unsure, since a slight error in the levels could close it, or change a light mass greatly."]}, "run_times": {"this_property": ["r²SCAN single point with band energies, 6 runs (14 atoms, 144 k-points): from 15 s (bands at 40 k-points) to 49 s (bands at 254 k-points) on 16 vCPUs (AMD EPYC), summing to 3.1 min.", "BoltzTraP2, band interpolation and Boltzmann transport (14 atoms, 16 bands, 712 irreducible k-points): 23 s on 4 vCPUs (AMD EPYC).", "Together these used 51 vCPU-minutes."]}}